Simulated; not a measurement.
{"formula": "Y3Ni8Rh", "space_group": "R-3m", "property": "relaxed structure and formation energy", "method": {"name": "r²SCAN", "program": "dft", "known_error": "On magnetic metals in our tests, it missed measured formation enthalpies by 0.08 eV per atom and volumes by 2% on average. Its competing phases and elements may have used any of our builds. Put on one zero, their energies agreed within 0.13 meV per atom in nine of ten, but about one magnetic run in fifty ended in another state."}, "notes": ["A learned potential took the relaxation's first steps, and DFT finished it. No distortion of lower symmetry was looked for, except any that an order of spins or orbitals brings, so the crystal may be unstable against one.", "The hull is built from a list of measured and predicted phases of these elements, in the same method. Most of those were relaxed by a learned potential and then loosely by DFT, which in a few left the potential's cell as it was.", "In our tests the cohesive energies of 22 transition metals missed by 0.4 eV per atom on average, and a compound carries its elements' errors in proportion.", "The states at the Fermi level are averaged over about 0.1 eV.", "A label such as Y1 counts that element's sites, in the structure's order.", "The formation energy is relative to hcp Y (ferromagnetic in r²SCAN, unlike the real metal; the moments lower that metal by about 40 meV per Y atom), ferromagnetic fcc Ni and fcc Rh.", "Our list of phases has no other structure of this formula, so none was compared."], "caution": "Some of these results are doubtful; see the notes after them.", "structure": {"cell": {"a": 4.923, "c": 24.822}, "sites": [["Y", "3a", 0, 0, 0], ["Y", "6c", 0, 0, 0.1375], ["Ni", "6c", 0, 0, 0.3335], ["Ni", "18h", 0.1654, 0.8346, 0.2547], ["Rh", "3b", 0, 0, 0.5]], "relaxed_in": "r²SCAN", "before_relaxation": {"source": "a guess, made by putting other elements into another crystal's structure, and relaxing or resizing it with learned potentials", "space_group": "R-3m", "cell": {"a": 4.922, "c": 24.78}, "sites": [["Y", "3a", 0, 0, 0], ["Y", "6c", 0, 0, 0.1374], ["Ni", "6c", 0, 0, 0.3333], ["Ni", "18h", 0.1656, 0.8344, 0.2547], ["Rh", "3b", 0, 0, 0.5]]}}, "values": {"formation_energy_eV_per_atom": -0.406, "energy_above_hull_meV_per_atom": 5, "cohesive_energy_eV_per_atom": 4.99, "band_gap_eV": 0.0, "states_at_fermi_level_per_eV_per_atom": 0.72, "unenhanced_sommerfeld_coefficient_mJ_per_K2_per_mol_of_atoms": 1.7, "density_g_per_cm3": 8.02, "volume_Å3_per_atom": 14.47, "magnetic_order": "ferromagnetic", "kind_of_order_is_decided_in_this_method": false, "net_moment_μB_per_formula_unit": 2.2, "dimensions_of_bonding": 3, "is_polar": false, "nearest_neighbours_Å": {"Ni–Ni": 2.41, "Ni–Rh": 2.61, "Y–Ni": 2.84}, "neighbours": {"Y1": "18 Ni (6 at 2.84 and 12 at 3.14 Å) and 2 Y at 3.41 Å", "Y2": "9 Ni (6 at 2.86 and 3 at 3.23 Å), 3 Rh at 2.93 Å and 4 Y (3 at 3.19 and 1 at 3.41 Å)", "Ni1": "9 Ni (3 at 2.41, 3 at 2.42 and 3 at 2.84 Å) and 3 Y at 2.84 Å", "Ni2": "6 Ni at 2.41 to 2.48 Å, 1 Rh at 2.61 Å and 5 Y (2 at 2.86, 2 at 3.14 and 1 at 3.23 Å) [icosahedron]", "Rh": "6 Ni at 2.61 Å and 6 Y at 2.93 Å [icosahedron]"}, "lowest_mixture_of_other_formulas": [{"formula": "Y5Ni19", "space_group": "R-3m", "share_of_atoms": 0.667, "formation_energy_eV_per_atom": -0.325, "structure_is_by_analogy": true}, {"formula": "YNi5", "space_group": "P6/mmm", "share_of_atoms": 0.167, "formation_energy_eV_per_atom": -0.292, "structure_is_from": "the Materials Project"}, {"formula": "YRh", "space_group": "Pm-3m", "share_of_atoms": 0.167, "formation_energy_eV_per_atom": -0.874, "structure_is_from": "the Materials Project"}], "energy_above_that_mixture_meV_per_atom": 5}, "notes_on_the_results": {"notes": ["The relaxed crystal is itself among the listed phases, one built by analogy with a form of Tb₃Ni₈Rh.", "The magnetic order is undecided, since the lowest states are too close to rank with confidence. DFT often gives a metal weak moments that the real one lacks, so this one's may not be real."]}, "run_times": {"relaxation_and_ground_state": ["The learned potential PET-OMat, first guess at the structure, which DFT may not use (12 atoms): 6 s on 4 vCPUs (Intel Xeon).", "r²SCAN single point, 8 runs (12 atoms): from 13 s (64 k-points, spin-polarised) to 48 s (196 k-points, spin-polarised, light settings) on 4 vCPUs (AMD EPYC), summing to 3.3 min.", "r²SCAN single point, 20 runs (spin-polarised): from 11 s (24 atoms, 98 k-points, light settings) to 40 s (24 atoms, 256 k-points) on 16 vCPUs, summing to 7.2 min.", "r²SCAN relaxation, 2 runs (256 k-points, spin-polarised): 25 s (12 atoms, 5 steps) and 60 s (24 atoms, 4 steps) on 16 vCPUs.", "r²SCAN single point (12 atoms, 196 k-points, spin-polarised, light settings): 7.5 min on 4 vCPUs (AMD EPYC).", "r²SCAN single point, 10 runs (spin-polarised, light settings): from 27 s (24 atoms, 98 k-points) to 7.2 min (12 atoms, 196 k-points) on 16 vCPUs (AMD EPYC), summing to 36 min.", "r²SCAN single point with band energies (12 atoms, 512 k-points, bands at 150 k-points, spin-polarised): 21 s on 16 vCPUs (AMD EPYC).", "Together these used 13 vCPU-hours."]}}